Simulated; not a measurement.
{"what": "The least recoil energy that knocks HfBr off a surface, as in sputtering and in the ion step of plasma atomic layer etching", "surface": "bare amorphous HfO₂, then modified (added HBr: 3 in the cell, or 2.5 per nm²)", "kick": "It's given to the group HfBr, led by its Hf, with ligands that it shared with its neighbours, along the outward normal. All its atoms get the same velocity, whereas a real collision usually hits one. Of a recoil of the Hf alone, only 69% would be the motion of the group as a whole, so its threshold could be quite different.", "series": "Other records change the material, its ending, the modifier, its coverage, the kicked atoms or the angle.", "method": "Born–Oppenheimer molecular dynamics in plane-wave PAW DFT, with r²SCAN in VASP, a cutoff of 400 eV and no dipole correction. It has Γ alone, Gaussian smearing of 0.08 eV, whose free energy it follows, and the PAW files Br, H, Hf_pv and O.", "search": "The kicked atoms are given one common velocity, and the rest start still, at 0 K. Velocity Verlet moves them on VASP's forces, with no thermostat and a time step that keeps each move under about 0.1 Å. As bonds stretch, the electrons are solved again from spin-polarised starts, and a lower state is taken. A trial near the threshold then goes back to about where that state became the lower. The energy that it still gains is added to the outward motion of the kicked atoms and their ligands. A trial ends once the leading atom has turned back, or has come clear, with whatever it carries, by 2.5 Å more than the covalent radii's sum and at least 4 Å, or by 0.8 Å less once it's over the whole slab and pulled by under 0.2 eV/Å. One that does neither in 1.6 ps or 700 steps, or that nears the slab's next image, counts as not leaving. One that is clear counts as leaving if it has energy to spare. That is its kinetic energy along the normal, less the binding that remains and the numerical drift of the total energy, of which a hot molecule, or one with atoms that weren't kicked, is charged only its rise's share. The binding comes from the slab and the fragment calculated apart, each neutral and as it stands. Kicks are tried until one that takes it off and one that doesn't lie within 6%. That assumes that a stronger kick never does less, which can fail where the atom runs into others or can take them with it. Where that seemed likely, a weaker kick was tried too.", "limits": "This is one site and one direction, and counts only the first flight. What leaves is taken to be neutral, and the electrons stay in their lowest state that was found. Their total spin is free to change, which a real flight may be too quick for, and would then cost more. There are no vibrations, which would spread the threshold, and no spin–orbit coupling, which would lower it for a heavy open-shell atom. It isn't the ion energy at which sputtering begins, since an ion passes on only part of its energy, and that has to be turned outwards.", "check_against_measurements": "Three thresholds in r²SCAN were checked against electron-beam damage. A threshold's largest part is the energy to free an atom, which was checked by 24 elements' cohesive energies, without zero-point or spin–orbit terms. In r²SCAN those are a mean of 0.36 eV (6%) off, and the differences between elements 0.51 eV (25%), of which 94% have the right sign. The three thresholds meet the marks that were set beforehand, and those differences miss theirs, of 20%. Neither check has a surface of this sort, so it's unchecked.", "slab": "Hf₂₈Br₃H₉O₅₉, over 119 Å². The slab was cut from a glass that the learned potential PET-MAD-S 1.6 quenched from the melt, and that r²SCAN+rVV10 relaxed to zero stress. Its lower part is held, and carries three split water molecules. That potential placed the water, and annealed the slab, and r²SCAN+rVV10 then chose among several forms. Of the surface before its modification: This is one patch of 1.2 nm² of one glass, whose sites differ from each other and from other patches'. The modified layer is the lowest, in r²SCAN+rVV10 in our DFT code, of those that learned potentials proposed after 5,432 trial structures. A plasma leaves a layer that is less ordered, and often thicker. Its lattice is r²SCAN+rVV10's, from our DFT code. Its free atoms were relaxed in r²SCAN in VASP, to a largest force of 0.03 eV/Å.", "threshold_in_r²SCAN": {"eV": 17.9, "between_eV": [17.42, 18.38], "found": "as the middle of those two kicks, to within 2.7%", "the_Hf_leaves_just_above_it_as": "HfBrO(OH)"}, "the_kicked_atoms": {"about": "In r²SCAN, before the kick. Bonds are judged by distance, up to 1.25 times the covalent radii's sum, but none is counted between a compound's cations, and only one for an H on a non-metal. Bader's charges scatter by about 0.1 e between like atoms.", "kicked_mass_Da": 258.4, "depth_of_the_Hf_under_the_highest_atom_Å": 1.75, "bonds_to_the_rest_Å": {"Hf–O": [1.93, 1.97, 2.08, 2.19, 2.3], "Hf–Br": [3.37], "Br–Hf": [2.68]}, "bonds_within_the_group_Å": {"Hf–Br": [2.95]}, "in_the_way": "Going straight, a kicked Hf would pass 1.75 Å from O 80. They're 2.08 Å apart at rest, and their covalent radii sum to 2.41. That atom is carried off too.", "Bader_charges_e": {"the_kicked_Hf": 2.55, "the_whole_group": 1.89, "mean_of_the_atoms_that_hold_it": {"Br": -0.65, "Hf": 2.57, "O": -1.31}}, "the_slab's_gap_on_these_k_points_eV": 4.09}, "frozen_removal_energy": {"about": "The energy to take the kicked atoms far away with every atom frozen, theirs and the slab's, as single points on the r²SCAN structure. The slab and the free atoms are each neutral, and each the lowest that a few starting spins led to. The other methods start from r²SCAN's electronic states, and only rVV10 has long-range dispersion. Nothing relaxes, so it's more than a desorption energy.", "eV": {"r²SCAN": 21.22, "r²SCAN+rVV10": 21.67, "PBEsol": 21.25, "RPBE": 18.67, "HSE06": 21.18}, "the_methods": "agree that it costs energy", "spread_eV": 3.01, "spread_%_of_r²SCAN's": 14.2, "moments_in_r²SCAN_μB": {"free HfBr": 1, "the slab that is left": 3.0}}, "trials_in_r²SCAN": [{"kick_eV": 14.7, "outcome": "the Hf turned back", "after_fs": 211, "steps_calculated": 141, "highest_rise_of_the_group's_centre_Å": 3.51, "drift_of_the_total_energy_%_of_the_kick": 2.4}, {"kick_eV": 17.42, "outcome": "the Hf turned back", "after_fs": 403, "steps_calculated": 292, "highest_rise_of_the_group's_centre_Å": 4.62, "drift_of_the_total_energy_%_of_the_kick": 5.4}, {"kick_eV": 18.38, "outcome": "HfBrO(OH) leaves", "after_fs": 309, "steps_calculated": 233, "highest_rise_of_the_group's_centre_Å": 5.24, "binding_that_remains_eV": 0.13, "spare_eV": 0.36, "drift_of_the_total_energy_%_of_the_kick": 3.9}, {"kick_eV": 22.99, "outcome": "HfBrO(OH) leaves", "after_fs": 221, "steps_calculated": 158, "highest_rise_of_the_group's_centre_Å": 5.74, "kinetic_energy_along_the_normal_eV": 5.18, "binding_that_remains_eV": 0.19, "spare_eV": 4.77, "drift_of_the_total_energy_%_of_the_kick": 2.4}, {"kick_eV": 30.0, "outcome": "HfBrO(OH) leaves", "after_fs": 167, "steps_calculated": 112, "highest_rise_of_the_group's_centre_Å": 5.5, "kinetic_energy_along_the_normal_eV": 8.75, "binding_that_remains_eV": 0.23, "spare_eV": 8.27, "drift_of_the_total_energy_%_of_the_kick": 1.6}], "the_slowest_flight_that_left": {"about": "In r²SCAN, after the kick of 18.38 eV. The rise, the kinetic energy and the pull are along the normal, for the centre of mass of the kicked atoms with any ligands that hung on them, less any that have broken away. Their moment is that within the PAW spheres, which hold only part of it.", "columns": ["fs", "rise_Å", "kinetic_energy_eV", "the_cell's_potential_energy_eV", "pull_back_eV_per_Å", "moment_μB"], "rows": [[14.8, 0.54, 16.5, 1.47, 5.15, 0.0], [29.8, 1.04, 14.14, 2.28, 4.22, 0.0], [44.8, 1.51, 12.26, 2.91, 3.5, 0.0], [62.8, 2.04, 10.96, 3.9, 3.07, 0.0], [80.8, 2.53, 8.37, 6.38, 6.58, 0.0], [101.8, 3.0, 5.64, 7.81, 3.01, 0.0], [128.8, 3.52, 3.61, 9.81, 6.96, 0.0], [163.16, 4.01, 2.84, 11.81, 2.67, 0.0], [205.36, 4.51, 1.64, 12.63, 2.12, 0.0], [266.57, 5.0, 0.36, 13.43, 0.48, 0.0]], "hardest_pull_eV_per_Å": 6.96, "at_a_rise_of_Å": 3.52, "as_HfBrO(OH)_comes_clear": {"angle_from_the_normal_deg": 28, "kinetic_energy_of_its_sideways_motion_eV": 0.19, "kinetic_energy_of_its_rotation_and_vibration_eV": 2.55, "kinetic_energy_of_the_slab_eV": 3.22, "largest_move_of_an_atom_of_the_slab_Å": 0.67}}, "tests_of_the_method": {"The frozen removal energy in r²SCAN on a shifted 2×2 mesh": {"eV": 21.21, "difference_eV": 0.0, "difference_%": 0.0}}, "structure": {"about": "In Å, with atoms counted from 0.", "cell": [[11.045, 0.0, 0.0], [-0.301, 10.819, 0.0], [0.0, 0.0, 25.7]], "symbols": ["O", "O", "O", "Hf", "Hf", "O", "O", "O", "Hf", "O", "Hf", "Hf", "O", "O", "O", "O", "O", "Hf", "O", "Hf", "Hf", "O", "O", "O", "O", "O", "O", "Hf", "O", "O", "Hf", "O", "Hf", "Hf", "O", "Hf", "O", "O", "O", "Hf", "O", "H", "H", "O", "H", "H", "O", "H", "H", "O", "Hf", "O", "O", "O", "O", "O", "Hf", "Hf", "O", "O", "Hf", "O", "O", "Hf", "O", "O", "O", "O", "Hf", "O", "Hf", "O", "Hf", "O", "O", "O", "O", "Hf", "O", "Hf", "O", "Hf", "Hf", "O", "O", "O", "O", "Hf", "O", "O", "O", "O", "Hf", "H", "Br", "Br", "H", "H", "Br"], "positions": [[4.261, 1.958, 4.916], [9.528, 8.735, 4.066], [10.165, 4.413, 4.75], [1.026, 4.792, 4.981], [-0.088, 9.996, 4.558], [4.146, 7.474, 2.655], [6.901, 8.256, 4.61], [1.971, 3.436, 3.627], [3.057, 7.979, 4.209], [5.046, 4.194, 6.951], [2.333, 1.742, 4.914], [5.618, 2.347, 6.356], [9.872, 0.572, 5.287], [7.57, 2.533, 5.751], [1.544, 9.102, 3.87], [0.983, 5.385, 6.872], [2.018, 6.307, 4.3], [8.725, 8.243, 5.782], [9.403, 6.454, 6.39], [8.717, 4.309, 6.109], [5.617, 9.168, 6.042], [10.53, 9.066, 6.431], [4.279, 2.08, 8.061], [5.564, 0.263, 6.567], [1.72, 0.124, 5.932], [3.958, 7.954, 6.117], [6.887, 7.56, 6.973], [8.797, 1.012, 6.78], [7.66, 9.826, 6.836], [9.74, 2.813, 7.216], [-0.152, 6.857, 7.828], [7.726, 4.499, 7.956], [0.732, 10.249, 7.7], [0.517, 3.438, 7.92], [1.548, 3.061, 6.13], [6.206, 5.764, 7.69], [1.466, 8.172, 7.661], [6.846, 1.814, 8.203], [5.192, 9.052, 8.168], [3.387, 7.977, 8.179], [6.962, 5.309, 5.578], [6.879, 6.044, 4.958], [6.892, 8.544, 3.691], [1.034, 0.885, 3.479], [0.503, 1.544, 3.021], [2.618, 3.776, 3.006], [4.565, 9.685, 4.312], [4.377, 10.627, 4.22], [3.936, 6.808, 2.0], [4.218, 6.115, 8.339], [4.046, 3.971, 8.832], [9.406, 8.068, 8.844], [9.96, 0.153, 8.226], [10.323, 5.041, 8.611], [5.747, 4.342, 9.944], [2.777, 10.142, 8.541], [5.242, 0.319, 8.657], [7.389, 8.72, 8.764], [0.962, 1.47, 8.328], [3.895, 2.871, 10.892], [7.446, 3.1, 9.631], [-0.041, 3.117, 10.189], [0.468, 6.812, 9.911], [4.848, 4.699, 11.907], [6.78, 6.859, 9.39], [0.428, 9.874, 9.707], [4.361, 0.203, 10.466], [6.723, 10.426, 9.579], [10.741, 1.03, 9.948], [8.372, 4.682, 10.718], [10.354, 5.101, 10.594], [8.827, 1.734, 10.174], [2.245, 10.055, 10.692], [2.109, 3.864, 9.129], [6.447, 1.808, 10.929], [7.917, 8.625, 10.946], [3.025, 8.106, 10.235], [10.179, 8.581, 10.773], [6.209, 6.004, 12.337], [7.612, 6.575, 11.162], [5.587, 3.116, 13.034], [7.596, 11.078, 11.3], [4.778, 1.359, 12.035], [1.546, 1.181, 11.008], [9.578, 10.477, 11.277], [6.242, -0.102, 12.595], [0.931, 4.958, 11.777], [1.864, 3.204, 11.098], [9.598, 6.769, 11.624], [3.321, 5.328, 10.841], [3.092, 10.612, 12.618], [0.99, 8.581, 11.823], [1.96, 6.806, 11.368], [5.94, -0.943, 12.962], [3.367, 6.576, 13.639], [2.652, 2.842, 13.656], [6.549, 3.015, 13.229], [2.806, -0.178, 13.384], [8.346, 12.672, 13.397]], "held_atoms": [0, 1, 2, 3, 4, 5, 6, 7, 8, 9, 10, 11, 12, 13, 14, 15, 16, 17, 18, 19, 20, 21, 22, 23, 24, 25, 26, 27, 28, 29, 30, 31, 32, 33, 34, 35, 36, 37, 38, 39, 40, 41, 42, 43, 44, 45, 46, 47, 48], "kicked_atoms": [63, 94], "direction_of_the_kick": [0, 0, 1], "moves_of_over_0.2_Å_by_the_end_of_the_trial_at_18.38_eV": {"O 49": [-0.24, -0.04, 0.01], "O 54": [0.06, 0.08, -0.5], "O 59": [-0.06, 0.25, 0.04], "O 61": [-0.05, 0.05, 0.33], "O 62": [0.08, 0.23, 0.02], "Hf 63": [-1.06, 1.73, 5.09], "O 66": [-0.1, 0.13, -0.15], "O 67": [-0.16, 0.05, 0.21], "Hf 72": [-0.12, 0.23, -0.06], "O 73": [-0.09, 0.09, 0.16], "O 74": [-0.11, 0.24, 0.13], "O 76": [-0.19, 0.14, 0.31], "Hf 77": [-0.2, 0.09, -0.01], "O 78": [0.36, 0.42, 0.31], "O 80": [-0.54, 4.3, 3.01], "Hf 81": [-0.07, 0.24, 0.14], "Hf 82": [-0.16, 0.11, -0.18], "O 84": [-0.18, 0.08, -0.12], "O 85": [-0.14, 0.33, 0.15], "O 86": [0.26, 0.18, -0.05], "Hf 87": [-0.01, 0.11, 0.17], "O 89": [-1.02, 1.47, 5.6], "O 91": [-0.48, 0.24, 0.31], "Hf 92": [-0.41, 0.38, 0.25], "H 93": [-0.11, 0.51, 0.42], "Br 94": [1.64, -1.74, 5.57], "Br 95": [-0.28, -0.17, 0.19], "H 96": [-1.13, 5.06, 2.38], "H 97": [-0.17, 0.23, -0.16], "Br 98": [0.53, -0.35, 0.22]}}, "run_times": ["r²SCAN relaxation in VASP (99 atoms): 914 s on 16 vCPUs (Intel Xeon).", "single point in VASP (r²SCAN), 7 runs (94 to 99 atoms): 124 to 1,795 s each on 16 vCPUs (AMD EPYC, Intel Xeon).", "single points of a free atom or molecule in VASP, in several spin states (r²SCAN), 4 runs (2 to 5 atoms): 201 to 635 s each on 16 vCPUs (AMD EPYC, Intel Xeon).", "a leg of a r²SCAN trajectory in VASP, 18 runs (99 atoms): 348 to 4,609 s each on 16 vCPUs (AMD EPYC, Intel Xeon).", "single points in VASP (r²SCAN, r²SCAN+rVV10, PBEsol, RPBE), 2 runs (97 to 99 atoms): 279 to 1,556 s each on 16 vCPUs (AMD EPYC).", "single points of a free atom or molecule in VASP, in several spin states (r²SCAN, r²SCAN+rVV10, PBEsol, RPBE) (2 atoms): 280 s on 16 vCPUs (Intel Xeon).", "r²SCAN single point in VASP, with Bader's charges by critic2 (99 atoms): 139 s on 16 vCPUs (AMD EPYC).", "single points in VASP (r²SCAN, HSE06), 2 runs (97 to 99 atoms): 936 to 2,218 s each on 16 vCPUs (AMD EPYC, Intel Xeon).", "single points of a free atom or molecule in VASP, in several spin states (r²SCAN, HSE06) (2 atoms): 290 s on 16 vCPUs (AMD EPYC)."]}